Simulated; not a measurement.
{"formula": "Au7Al2Sn2", "space_group": "P-1", "property": "relaxed structure and formation energy", "method": {"name": "r²SCAN", "program": "dft", "known_error": "On alloys and other crystals with few anions or none in our tests, it missed measured formation enthalpies by 0.05 eV per atom and volumes by 1.5% on average. Its competing phases and elements may have used any of our builds. Put on one zero, their energies agreed within 0.13 meV per atom in nine of ten, but about one magnetic run in fifty ended in another state."}, "notes": ["A learned potential took the relaxation's first steps, and DFT finished it. No distortion of lower symmetry was looked for, except any that an order of spins or orbitals brings, so the crystal may be unstable against one.", "The values with spin–orbit coupling rest on a further run, with no atom moved. All the others leave it out.", "The hull is built from a list of measured and predicted phases of these elements, in the same method. Most of those were relaxed by a learned potential and then loosely by DFT, which in a few left the potential's cell as it was.", "In our tests the cohesive energies of 22 transition metals missed by 0.4 eV per atom on average, and a compound carries its elements' errors in proportion.", "The states at the Fermi level are averaged over about 0.1 eV.", "A label such as Au1 counts that element's sites, in the structure's order.", "The formation energy is relative to fcc Au, fcc Al and grey Sn.", "Our list of phases has no other structure of this formula, so none was compared.", "r²SCAN puts grey tin, the reference for Sn, about 0.1 eV per atom too far below white tin, the metal (against the real difference in Mehl et al., arXiv:2010.07168). So a metal's formation energy can be about 0.1 eV too high for each Sn atom, as our fit to measured intermetallics also finds, with a wide scatter. That changes its energy above the hull only where elemental Sn is a competing phase."], "values": {"formation_energy_eV_per_atom": -0.166, "energy_above_hull_meV_per_atom": 62, "cohesive_energy_eV_per_atom": 3.59, "band_gap_eV": 0.0, "states_at_fermi_level_per_eV_per_atom": 0.32, "unenhanced_sommerfeld_coefficient_mJ_per_K2_per_mol_of_atoms": 0.74, "density_g_per_cm3": 12.92, "volume_Å3_per_atom": 19.51, "magnetic_order": "none", "formation_energy_with_spin_orbit_eV_per_atom": -0.173, "band_gap_with_spin_orbit_eV": 0.0, "states_at_fermi_level_with_spin_orbit_per_eV_per_atom": 0.32, "dimensions_of_bonding": 3, "is_polar": false, "nearest_neighbours_Å": {"Au–Al": 2.59, "Au–Sn": 2.77}, "neighbours": {"Au1": "2 Al at 2.78 Å, 6 Au (2 at 2.81, 2 at 2.85 and 2 at 3.32 Å) and 2 Sn at 3.22 Å", "Au2": "2 Al at 2.64 Å, 3 Sn (1 at 2.77, 1 at 2.89 and 1 at 3.13 Å) and 4 Au at 2.81 to 3.07 Å", "Au3": "2 Al at 2.59 and 2.66 Å, 5 Au at 2.77 to 3.02 Å and 2 Sn at 2.90 and 2.93 Å", "Au4": "3 Al (1 at 2.64, 1 at 2.71 and 1 at 2.89 Å), 2 Sn at 2.84 and 3.42 Å and 6 Au at 2.86 to 3.32 Å", "Al": "8 Au at 2.59 to 2.89 Å", "Sn": "8 Au at 2.77 to 3.42 Å, 1 Al at 3.48 Å and 1 Sn at 3.52 Å"}, "shortest_distances_of_other_pairs_Å": {"Al–Al": 3.46}, "lowest_mixture_of_other_formulas": [{"formula": "Au8Al3", "space_group": "R-3c", "share_of_atoms": 0.545, "formation_energy_eV_per_atom": -0.274, "structure_is_from": "the Materials Project"}, {"formula": "AuSn", "space_group": "P6_3/mmc", "share_of_atoms": 0.364, "formation_energy_eV_per_atom": -0.13, "structure_is_from": "the Materials Project"}, {"formula": "Au7Al4", "space_group": "P2_1/m", "share_of_atoms": 0.091, "formation_energy_eV_per_atom": -0.349, "structure_is_from": "our own calculations"}], "energy_above_that_mixture_meV_per_atom": 62}, "structure": {"cell": {"a": 5.468, "b": 6.193, "c": 7.172, "alpha": 112.1, "beta": 93.76, "gamma": 104.26}, "sites": [["Au", "1a", 0, 0, 0], ["Au", "2i", 0.091, 0.284, 0.4236], ["Au", "2i", 0.2439, 0.4765, 0.0283], ["Au", "2i", 0.3816, 0.0936, 0.6792], ["Al", "2i", 0.1177, 0.8317, 0.293], ["Sn", "2i", 0.4367, 0.6784, 0.7381]], "relaxed_in": "r²SCAN", "before_relaxation": {"source": "a calculated one from the Alexandria database", "space_group": "P-1", "cell": {"a": 5.534, "b": 6.391, "c": 6.912, "alpha": 111.8, "beta": 90.33, "gamma": 105.16}, "sites": [["Au", "1a", 0, 0, 0], ["Au", "2i", 0.1109, 0.3042, 0.4291], ["Au", "2i", 0.2377, 0.4733, 0.0563], ["Au", "2i", 0.3763, 0.1109, 0.6772], ["Al", "2i", 0.1183, 0.8432, 0.2935], ["Sn", "2i", 0.4068, 0.7032, 0.7641]]}}, "notes_on_the_results": {"notes": ["No lower state came from starting with parallel spins."]}, "run_times": {"relaxation_and_ground_state": ["The learned potential PET-MAD, first guess at the structure, which DFT may not use (11 atoms): 20 s on 4 vCPUs (AMD EPYC).", "r²SCAN single point (11 atoms, 48 k-points, spin-polarised): 17 s on 4 vCPUs (AMD EPYC).", "r²SCAN single point, 4 runs (11 atoms): from 9 s (175 k-points, light settings) to 41 s (175 k-points, spin-polarised, light settings) on 16 vCPUs (Intel Xeon), summing to 1.9 min.", "r²SCAN relaxation, 2 runs (11 atoms): 26 s (210 k-points, 8 steps) and 52 s (432 k-points, 6 steps) on 16 vCPUs.", "r²SCAN single point with band energies (11 atoms, 210 k-points, bands at 484 k-points): 21 s on 16 vCPUs (AMD EPYC).", "r²SCAN single point with density of states (11 atoms, 96 k-points, 768-point k-mesh for the density of states): 16 s on 16 vCPUs (AMD EPYC).", "r²SCAN+SOC single point with density of states (11 atoms, 96 k-points, 768-point k-mesh for the density of states): 54 s on 16 vCPUs (AMD EPYC).", "Together these used 77 vCPU-minutes."]}}